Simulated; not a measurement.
{"formula": "C7H3NO4Zn", "space_group": "Pna2_1", "property": "relaxed structure and formation energy", "method": {"name": "r²SCAN+rVV10", "program": "dft", "known_error": "On molecular and organic crystals with hydrogen in our tests, none with a Hubbard U, it put 14 formation energies 0.1 eV per atom below their measured enthalpies, and made volumes 5% too small, on average. Its competing phases and elements may have used any of our builds. Put on one zero, their energies agreed within 0.13 meV per atom in nine of ten, but about one magnetic run in fifty ended in another state."}, "notes": ["The hull is built from a list of measured and predicted phases of these elements, in the same method. Most of those were relaxed by a learned potential and then loosely by DFT, which in a few left the potential's cell as it was.", "An organic compound can lie far above the hull and still keep, since its bonds change only over high barriers.", "The groups are judged by their atoms' distances, and leave out bonds to metals.", "A label such as C1 counts that element's sites, in the structure's order.", "The formation energy is relative to hcp Zn, graphite, O₂ molecules, N₂ molecules and H₂ molecules.", "Our list of phases has no other structure of this formula, so none was compared.", "The gap in r²SCAN+rVV10 is typically 20 to 30% too narrow, by our tests."], "structure": {"cell": {"a": 8.12, "b": 6.604, "c": 12.864}, "sites": [["Zn", "4a", 0.1622, 0.0614, 0], ["C", "4a", 0.0305, 0.3077, 0.4632], ["C", "4a", 0.0748, 0.3855, 0.2783], ["C", "4a", 0.0879, 0.2416, 0.357], ["C", "4a", 0.1083, 0.3309, 0.1768], ["C", "4a", 0.1478, 0.049, 0.3311], ["C", "4a", 0.1816, 0.8904, 0.4114], ["C", "4a", 0.1809, 0.008, 0.2272], ["O", "4a", 0.0971, 0.8853, 0.4925], ["O", "4a", 0.1007, 0.7692, 0.9978], ["O", "4a", 0.1029, 0.45, 0.5074], ["O", "4a", 0.2001, 0.2694, 0.8917], ["N", "4a", 0.1567, 0.1431, 0.1514], ["H", "4a", 0.0336, 0.5377, 0.2962], ["H", "4a", 0.0922, 0.437, 0.1134], ["H", "4a", 0.2264, 0.8604, 0.2038]], "relaxed_in": "r²SCAN+rVV10", "before_relaxation": {"source": "a measured one from the Crystallography Open Database", "space_group": "Pna2_1", "cell": {"a": 8.422, "b": 6.574, "c": 12.899}, "sites": [["Zn", "4a", 0.1667, 0.0567, 0], ["C", "4a", 0.0332, 0.3027, 0.4636], ["C", "4a", 0.0707, 0.383, 0.2779], ["C", "4a", 0.0868, 0.2394, 0.3566], ["C", "4a", 0.103, 0.3273, 0.1773], ["C", "4a", 0.1459, 0.0469, 0.3307], ["C", "4a", 0.1752, 0.8868, 0.4119], ["C", "4a", 0.1788, 0.0054, 0.2277], ["O", "4a", 0.0898, 0.8763, 0.49], ["O", "4a", 0.0967, 0.767, 0.998], ["O", "4a", 0.1099, 0.4327, 0.5131], ["O", "4a", 0.2071, 0.2668, 0.8945], ["N", "4a", 0.1549, 0.14, 0.1512], ["H", "4a", 0.0386, 0.515, 0.2932], ["H", "4a", 0.0884, 0.4229, 0.125], ["H", "4a", 0.2194, 0.8781, 0.2108]]}}, "values": {"formation_energy_eV_per_atom": -0.548, "energy_above_hull_meV_per_atom": 210, "cohesive_energy_eV_per_atom": 5.48, "band_gap_eV": 3.35, "gap_is_direct": true, "least_direct_gap_eV": 3.35, "density_g_per_cm3": 2.22, "volume_Å3_per_atom": 10.78, "magnetic_order": "none", "covalent_groups_of_non_metals_per_formula_unit": {"C7H3NO4": 1}, "dimensions_of_bonding": 3, "is_polar": true, "nearest_neighbours_Å": {"C–H": 1.08, "C–O": 1.25, "C–N": 1.34, "C–C": 1.38, "Zn–O": 1.98}, "neighbours": {"Zn": "4 O at 1.98 to 2.14 Å and 1 N at 2.02 Å [ZnO₄N trigonal bipyramid]", "C1 and C6": "2 O at 1.25 to 1.27 Å (123 to 124° apart) and 1 C at 1.50 to 1.51 Å", "C2": "1 H at 1.08 Å and 2 C at 1.38 and 1.39 Å (C–C–C 120°)", "C3 and C5": "3 C at 1.39 to 1.51 Å", "C4 and C7": "1 H at 1.08 Å, 1 N at 1.34 Å and 1 C at 1.38 to 1.39 Å (N–C–C 122 to 123°)", "O1, O2, O3 and O4": "1 C at 1.25 to 1.27 Å and 1 Zn at 1.98 to 2.14 Å (C–O–Zn 114 to 134°)", "N": "2 C at 1.34 Å (119° apart) and 1 Zn at 2.02 Å", "H1, H2 and H3": "1 C at 1.08 Å"}, "lowest_mixture_of_other_formulas": [{"formula": "NH4CH2O2N", "space_group": "Ibam", "share_of_atoms": 0.344, "formation_energy_eV_per_atom": -0.731, "structure_is_from": "the Materials Project"}, {"formula": "C", "share_of_atoms": 0.344}, {"formula": "ZnCO3", "space_group": "R-3c", "share_of_atoms": 0.312, "formation_energy_eV_per_atom": -1.623, "structure_is_from": "the Materials Project"}], "energy_above_that_mixture_meV_per_atom": 210}, "measured": ["Measured at an unlisted temperature: a = 8.422 Å, b = 6.574 Å and c = 12.899 Å (Inorganic Chemistry, 2004; COD 4310725). The relaxed volume is 3.4% smaller. In the measured cell, the relaxed fractional coordinates put every atom within 0.17 Å of its measured place."], "notes_on_the_results": {"notes": ["DFT reaches this structure both by itself and after a learned potential has taken the relaxation's first steps. No distortion of lower symmetry was looked for, except any that an order of spins or orbitals brings, so the crystal may be unstable against one.", "No moments survive from a start with parallel spins.", "The band gap is direct, at Γ. The valence bands are as high at the zone-boundary point k = (0, 0.5, 0.5), to within 0.01 eV. Here k is in the reciprocal axes of the conventional cell."]}, "run_times": {"relaxation_and_ground_state": ["The learned potential PET-MAD, first guess at the structure, which DFT may not use (64 atoms): 32 s on 4 vCPUs (AMD EPYC).", "r²SCAN+rVV10 single point, 3 runs (64 atoms): from 20 s (18 k-points, spin-polarised) to 32 s (72 k-points) on 16 vCPUs (AMD EPYC), summing to 74 s.", "r²SCAN+rVV10 relaxation, 2 runs (64 atoms): 20 s (12 k-points, 7 steps) and 40 s (18 k-points, 10 steps) on 16 vCPUs (AMD EPYC).", "r²SCAN+rVV10 single point with band energies, 2 runs (64 atoms, 18 k-points): 25 s (bands at 16 k-points) and 31 s (bands at 37 k-points) on 16 vCPUs (AMD EPYC).", "Together these used 53 vCPU-minutes."]}}